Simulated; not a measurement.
{"formula": "LaSc2O4", "space_group": "Fd-3m", "property": "Bader charges", "method": {"name": "r²SCAN, with Bader's analysis of the density", "program": "our DFT code", "known_error": "In our tests on over 100 crystals, our DFT code's and VASP's mean charges of an element differed by 0.01 e in the median, and by about 0.3 e at most, in perchlorates, where our DFT code's match a calculation with all the electrons."}, "notes": ["A Bader charge is not an oxidation state: in a salt it's usually smaller, and in an alloy it also counts how the atoms share the space.", "Our own script averages the atoms' charges, and gives any maximum of the density on a bond between two like atoms of a non-metal or metalloid to those atoms.", "Electrons between the atoms, as in an electride, count as an atom's unless the density has a maximum there."], "values": {"mean_charges_e": {"La": 1.91, "Sc": 1.97, "O": -1.46}, "mean_basin_volumes_Å3": {"La": 22.2, "Sc": 9.2, "O": 14.9}}, "structure": {"origin_choice": 2, "cell": {"a": 9.286}, "sites": [["La", "8a", 0.125, 0.125, 0.125], ["Sc", "16d", 0.5, 0.5, 0.5], ["O", "32e", 0.2675, 0.2675, 0.2675]], "relaxed_in": "r²SCAN", "starting_structure": "a calculated one from the Alexandria database"}, "ground_state": {"method": "r²SCAN", "program": "our DFT code", "energy_above_hull_meV_per_atom": 140, "magnetic_order": "none"}, "notes_on_the_results": {"notes": ["The remaining notes are on the crystal's structure and ground state.", "Another structure of this formula, one from Alexandria in space group Cmcm, lies 69 meV per atom below the crystal."]}, "run_times": {"this_property": ["Our DFT code, r²SCAN single point with Bader charges (14 atoms, 432 k-points): 13 s on 4 vCPUs (AMD EPYC)."]}}